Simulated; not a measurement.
{"formula": "BiZnF6", "space_group": "P-31c", "property": "magnetic ground state among collinear orders", "method": {"name": "r²SCAN", "program": "dft", "known_error": "On oxides and halides that come out as metals without a U in our tests, it told rightly whether a magnet has a net moment or is an antiferromagnet in 25 of 44, and gave moments to 32 of 38 that have no magnetic order. Its competing phases and elements may have used one too. Put on one zero, their energies agreed within 0.13 meV per atom in nine of ten, but about one magnetic run in fifty ended in another state."}, "notes": ["The moments are spins alone, and a site's is that within a sphere whose radius is about 0.4 of its atom's shortest bond.", "The polarisation is averaged over about 0.1 eV.", "The values leave out spin–orbit coupling.", "This is the lowest state found from two collinear starts.", "Without a U, r²SCAN can turn an insulating oxide or halide with moments into a metal.", "r²SCAN can give a metal moments that are too large, or that the real one lacks, and can choose the wrong order."], "caution": "Some of these results are doubtful; see the notes after them.", "values": {"magnetic_order": "ferromagnetic", "kind_of_order_is_decided_in_this_method": false, "net_moment_μB_per_formula_unit": 0.25, "magnetisation_T": 0.025, "site_moments_μB": {"Bi": 0.03}, "spin_polarisation_at_fermi_level_percent": 2}, "structure": {"cell": {"a": 5.205, "c": 9.857}, "sites": [["Bi", "2b", 0, 0, 0], ["Zn", "2c", "1/3", "2/3", 0.25], ["F", "12i", 0.0352, 0.349, 0.1289]], "relaxed_in": "r²SCAN", "starting_structure": "a calculated one from the Alexandria database"}, "ground_state": {"method": "r²SCAN", "program": "dft", "energy_above_hull_meV_per_atom": 61}, "notes_on_the_results": {"notes": ["Another structure of this formula, one from the Materials Project in space group R-3, lies 8 meV per atom below the crystal.", "The magnetic order is undecided, since no order with opposed spins was tried. The values are for parallel spins.", "Its states at the Fermi level have no value with spin–orbit coupling, since the ground state and the further runs with it and without it don't all have the same net moment, which may or may not be the coupling's doing.", "By the formula's charges, its Bi has a partly filled s shell, so in the real crystal those ions may split into two valences, and have no moments. In our tests the lowest forms of BaBiO₃, SrBiO₃ and BiO₂ had two Bi sites and no moments."]}}